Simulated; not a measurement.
{"formula": "BaBi2Ga2O7", "space_group": "C2", "property": "relaxed structure and formation energy", "method": {"name": "r²SCAN", "program": "dft", "known_error": "On oxides and halides in our tests, it missed measured formation enthalpies by 0.07 eV per atom and volumes by 1% on average. Its competing phases and elements may have used any of our builds. Put on one zero, their energies agreed within 0.13 meV per atom in nine of ten, but about one magnetic run in fifty ended in another state."}, "notes": ["A learned potential took the relaxation's first steps, and DFT finished it. No distortion of lower symmetry was looked for, except any that an order of spins or orbitals brings, so the crystal may be unstable against one.", "The values with spin–orbit coupling rest on a further run, with no atom moved. All the others leave it out. In our tests on four compounds of Pb, formation energies lay 0.12 eV per atom below measured enthalpies on average without the coupling, and 0.03 below with it.", "The hull is built from a list of measured and predicted phases of these elements, in the same method. Most of those were relaxed by a learned potential and then loosely by DFT, which in a few left the potential's cell as it was.", "Without spin–orbit coupling, which lowers free atoms of Tl, Pb, Bi and Po, the cohesive energy is too high.", "A label such as O1 counts that element's sites, in the structure's order.", "Our list of phases has no other structure of this formula, so none was compared.", "With spin–orbit coupling a gap in r²SCAN is usually too narrow, so it needn't be nearer the real one than the gap without."], "values": {"formation_energy_eV_per_atom": -1.925, "energy_above_hull_meV_per_atom": 41, "cohesive_energy_eV_per_atom": 4.61, "band_gap_eV": 3.43, "gap_is_direct": false, "least_direct_gap_eV": 3.51, "density_g_per_cm3": 6.25, "volume_Å3_per_atom": 17.87, "magnetic_order": "none", "formation_energy_with_spin_orbit_eV_per_atom": -1.863, "band_gap_with_spin_orbit_eV": 3.31, "least_direct_gap_with_spin_orbit_eV": 3.37, "dimensions_of_bonding": 3, "is_polar": true, "nearest_neighbours_Å": {"Ga–O": 1.83, "Bi–O": 2.08, "Ba–O": 2.71}, "neighbours": {"Ba": "6 O (2 at 2.71, 2 at 2.76 and 2 at 2.77 Å) [BaO₆ trigonal prism; 4 more O at 3.62 to 3.63 Å]", "Bi": "4 O (2 at 2.08, 1 at 2.11 and 1 at 2.77 Å) [BiO₃ trigonal pyramid]", "Ga": "4 O (1 at 1.83, 2 at 1.84 and 1 at 1.85 Å) [GaO₄ tetrahedron, angles 99 to 115°]", "O1": "2 Ga at 1.85 Å (142° apart) and 2 Bi at 2.77 Å", "O2, O3 and O4": "1 Ga at 1.83 to 1.84 Å, 1 Bi at 2.08 to 2.11 Å (Ga–O–Bi 106 to 123°) and 1 Ba at 2.71 to 2.77 Å"}, "shortest_distances_of_other_pairs_Å": {"Bi–Ga": 3.13, "Ga–Ga": 3.5, "Ba–Ga": 3.8, "Bi–Bi": 3.94}, "lowest_mixture_of_other_formulas": [{"formula": "BaGa2O4", "space_group": "Cmc2_1", "share_of_atoms": 0.583, "formation_energy_eV_per_atom": -2.454, "structure_is_by_analogy": true}, {"formula": "Bi2O3", "space_group": "P2_1/c", "share_of_atoms": 0.417, "formation_energy_eV_per_atom": -1.284, "structure_is_from": "the Materials Project"}], "energy_above_that_mixture_meV_per_atom": 41}, "structure": {"cell": {"a": 9.858, "b": 5.453, "c": 8.574, "beta": 111.51}, "sites": [["Ba", "2a", 0, 0, 0], ["Bi", "4c", 0.2115, 0.9691, 0.6447], ["Ga", "4c", 0.0586, 0.5046, 0.719], ["O", "2b", 0, 0.6159, 0.5], ["O", "4c", 0.0827, 0.1714, 0.7436], ["O", "4c", 0.0816, 0.5966, 0.198], ["O", "4c", 0.2275, 0.6848, 0.8127]], "relaxed_in": "r²SCAN", "before_relaxation": {"source": "a calculated one from the Alexandria database", "space_group": "C2", "cell": {"a": 10.007, "b": 5.521, "c": 8.754, "beta": 112.24}, "sites": [["Ba", "2a", 0, 0, 0], ["Bi", "4c", 0.2083, 0.969, 0.6455], ["Ga", "4c", 0.0565, 0.5068, 0.7173], ["O", "2b", 0, 0.6257, 0.5], ["O", "4c", 0.0772, 0.1731, 0.7406], ["O", "4c", 0.0817, 0.6016, 0.2002], ["O", "4c", 0.2274, 0.6834, 0.8143]]}}, "notes_on_the_results": {"notes": ["Through its 6 O, Ba shares corners with 6 Bi and 6 Ga. Through its 4 O, Bi shares an edge with 1 Ga, and corners with 3 Ba, 1 Bi (Bi–O–Bi 92°) and 3 Ga. Through its 4 O, Ga shares an edge with 1 Bi, and corners with 3 Ba, 3 Bi and 1 Ga (Ga–O–Ga 142°).", "The formation energy is relative to bcc Ba, rhombohedral Bi, α-Ga and O₂ molecules.", "No moments survive from a start with parallel spins.", "The band gap is indirect, from the zone-boundary point k = (1, 0, −0.5) to a point near k = (1, 0.27, −0.04). The least direct gap lies at a point near k = (0.97, 0.26, −0.23). Here k is in the reciprocal axes of the conventional cell.", "Without spin–orbit coupling, a wide gap in r²SCAN of an oxide of Bi is typically within about 10% of the measured edge of absorption."]}, "run_times": {"relaxation_and_ground_state": ["The learned potential PET-MAD, first guess at the structure, which DFT may not use (12 atoms): 13 s on 4 vCPUs (Intel Xeon).", "r²SCAN single point, 3 runs (12 atoms): from 8 s (30 k-points) to 28 s (192 k-points) on 4 vCPUs (AMD EPYC), summing to 53 s.", "r²SCAN relaxation (12 atoms, 48 k-points, 6 steps): 27 s on 4 vCPUs (AMD EPYC).", "r²SCAN single point with band energies (12 atoms, 48 k-points, bands at 99 k-points): 14 s on 16 vCPUs (AMD EPYC).", "r²SCAN single point with band energies, 2 runs (12 atoms, 48 k-points): 13 s (bands at 30 k-points) and 21 s (bands at 40 k-points) on 4 vCPUs (AMD EPYC).", "r²SCAN+SOC single point with band energies, 2 runs (12 atoms, 30 k-points): 12 s (bands at 14 k-points) and 23 s (with a search for the band edges over many further k-points) on 16 vCPUs (AMD EPYC).", "Together these used 22 vCPU-minutes."]}}